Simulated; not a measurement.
{"formula": "Nb3CoC", "space_group": "Cmcm", "property": "Bader charges", "method": {"name": "r²SCAN, with Bader's analysis of the density", "program": "our DFT code", "known_error": "In our tests on over 100 crystals, our DFT code's and VASP's mean charges of an element differed by 0.01 e in the median, and by about 0.3 e at most, in perchlorates, where our DFT code's match a calculation with all the electrons."}, "notes": ["A Bader charge is not an oxidation state: in a salt it's usually smaller, and in an alloy it also counts how the atoms share the space.", "Our own script averages the atoms' charges, and gives any maximum of the density on a bond between two like atoms of a non-metal or metalloid to those atoms.", "Electrons between the atoms, as in an electride, count as an atom's unless the density has a maximum there.", "The remaining notes are on the crystal's structure and ground state.", "r²SCAN puts the magnetic metals Cr, Fe and Co too low in energy beside many of their compounds, so one that has been made can seem unstable, most of all where that element is among its competing phases.", "r²SCAN can give a metal moments that are too large, or that the real one lacks, and can choose the wrong order."], "structure": {"cell": {"a": 3.158, "b": 10.682, "c": 8.435}, "sites": [["Nb", "4c", 0, 0.0596, 0.25], ["Nb", "8f", 0, 0.3662, 0.0568], ["Co", "4c", 0, 0.7459, 0.25], ["C", "4a", 0, 0, 0]], "relaxed_in": "r²SCAN", "starting_structure": "a calculated one from the Alexandria database"}, "values": {"mean_charges_e": {"Nb": 1.09, "Co": -1.33, "C": -1.93}, "mean_basin_volumes_Å3": {"Nb": 14.4, "Co": 16.7, "C": 11.3}}, "ground_state": {"method": "r²SCAN", "program": "our DFT code", "energy_above_hull_meV_per_atom": 49, "magnetic_order": "antiferromagnetic"}, "run_times": {"this_property": ["Our DFT code, r²SCAN single point with Bader charges (20 atoms, 324 k-points, spin-polarised): 75 s on 16 vCPUs (AMD EPYC)."]}}